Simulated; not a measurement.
{"formula": "LaRh2Ga9", "space_group": "P6/mmm", "property": "relaxed structure and formation energy", "method": {"name": "r²SCAN", "program": "dft", "known_error": "On alloys and other crystals with few anions or none in our tests, it missed measured formation enthalpies by 0.05 eV per atom and volumes by 1.5% on average. Its competing phases and elements may have used any of our builds. Put on one zero, their energies agreed within 0.13 meV per atom in nine of ten, but about one magnetic run in fifty ended in another state."}, "notes": ["A learned potential took the relaxation's first steps, and DFT finished it. No distortion of lower symmetry was looked for, except any that an order of spins or orbitals brings, so the crystal may be unstable against one.", "The hull is built from a list of measured and predicted phases of these elements, in the same method. Most of those were relaxed by a learned potential and then loosely by DFT, which in a few left the potential's cell as it was.", "In our tests the cohesive energies of 22 transition metals missed by 0.4 eV per atom on average, and a compound carries its elements' errors in proportion.", "The states at the Fermi level are averaged over about 0.1 eV.", "A label such as Ga1 counts that element's sites, in the structure's order.", "The formation energy is relative to double hcp La, fcc Rh and α-Ga.", "Our list of phases has no other structure of this formula, so none was compared."], "caution": "Some of these results are doubtful; see the notes after them.", "values": {"formation_energy_eV_per_atom": -0.455, "energy_above_hull_meV_per_atom": 97, "cohesive_energy_eV_per_atom": 3.82, "band_gap_eV": 0.0, "states_at_fermi_level_per_eV_per_atom": 0.41, "unenhanced_sommerfeld_coefficient_mJ_per_K2_per_mol_of_atoms": 0.98, "density_g_per_cm3": 7.41, "volume_Å3_per_atom": 18.16, "magnetic_order": "ferromagnetic", "kind_of_order_is_decided_in_this_method": false, "net_moment_μB_per_formula_unit": 0.11, "dimensions_of_bonding": 3, "is_polar": false, "nearest_neighbours_Å": {"Rh–Ga": 2.34, "La–Ga": 3.41}, "neighbours": {"La": "12 Ga at 3.41 Å and 2 La at 3.85 Å", "Rh": "9 Ga (3 at 2.34 and 6 at 2.67 Å) [tricapped trigonal prism]", "Ga1": "2 Rh at 2.34 Å (180° apart) and 8 Ga at 2.87 Å", "Ga2": "2 Rh at 2.67 Å, 8 Ga (2 at 2.82, 4 at 2.87 and 2 at 3.20 Å) and 2 La at 3.41 Å"}, "shortest_distances_of_other_pairs_Å": {"Rh–Rh": 3.85}, "lowest_mixture_of_other_formulas": [{"formula": "LaRhGa6", "space_group": "P4/mmm", "share_of_atoms": 0.667, "formation_energy_eV_per_atom": -0.604, "structure_is_from": "OQMD"}, {"formula": "RhGa3", "space_group": "Cmcm", "share_of_atoms": 0.333, "formation_energy_eV_per_atom": -0.449}], "energy_above_that_mixture_meV_per_atom": 97}, "structure": {"cell": {"a": 8.089, "c": 3.846}, "sites": [["La", "1a", 0, 0, 0], ["Rh", "2c", "1/3", "2/3", 0], ["Ga", "3f", 0.5, 0, 0], ["Ga", "6m", 0.2014, 0.4028, 0.5]], "relaxed_in": "r²SCAN", "before_relaxation": {"source": "a calculated one from the Alexandria database", "space_group": "P6/mmm", "cell": {"a": 8.209, "c": 3.833}, "sites": [["La", "1a", 0, 0, 0], ["Rh", "2c", "1/3", "2/3", 0], ["Ga", "3f", 0.5, 0, 0], ["Ga", "6m", 0.2, 0.4, 0.5]]}}, "notes_on_the_results": {"notes": ["The magnetic order is undecided, since the lowest states are too close to rank with confidence. DFT often gives a metal weak moments that the real one lacks, so this one's may not be real."]}, "run_times": {"relaxation_and_ground_state": ["The learned potential PET-MAD, first guess at the structure, which DFT may not use (12 atoms): 17 s on 4 vCPUs (AMD EPYC).", "r²SCAN single point, 8 runs (12 atoms): from 11 s (54 k-points, spin-polarised) to 35 s (360 k-points, spin-polarised, light settings) on 4 vCPUs (Intel Xeon), summing to 3.1 min.", "r²SCAN single point, 4 runs (spin-polarised): from 14 s (12 atoms, 468 k-points) to 3.0 min (24 atoms, 180 k-points, light settings) on 16 vCPUs (Intel Xeon), summing to 5.3 min.", "r²SCAN relaxation (12 atoms, 250 k-points, spin-polarised, 6 steps): 12 s on 16 vCPUs (Intel Xeon).", "r²SCAN single point with band energies (12 atoms, 468 k-points, bands at 108 k-points, spin-polarised): 55 s on 16 vCPUs (Intel Xeon).", "Together these used 1.9 vCPU-hours."]}}